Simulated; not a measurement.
{"formula": "YMgPd", "space_group": "P-62m", "property": "phonon-limited electrical resistivity", "method": {"name": "Harmonic phonons and their coupling to the electrons by linear response in r²SCAN, without spin–orbit coupling, and then the Boltzmann equation, whose result our own script scales to the converged plasma energy", "program": "dft", "known_error": "In our tests it gave 0.35 to 1.6 times the measured resistivities of 37 compounds, and typically 0.85 times."}, "notes": ["The mesh of phonons stands for a supercell 12 Å wide. The electrons' smearing of 0.4 eV, with which the phonons were calculated, can hide a weak charge-density wave. For the sums over the Fermi surface, the phonons and their coupling were interpolated onto a much denser mesh.", "The resistivity that is given without an axis is the inverse of the conductivity's mean over directions, the mean free path is a mean too, and the plasma energy a root mean square.", "In our tests on 20 superconductors, λ in r²SCAN was typically 1.5 times the value inferred from experiment."], "caution": "Some of these results are doubtful; see the notes after them.", "values": {"resistivity_300K_microohm_cm": 57, "resistivity_by_axis_300K_microohm_cm": {"a": 82, "c": 36}, "resistivity_rise_300K_percent_per_K": 0.35, "resistivity_77K_microohm_cm": 11, "resistivity_of_8nm_wire_along_best_of_three_axes_300K_microohm_cm": 42, "current_weighted_mean_free_path_300K_nm": 4.1, "drude_lifetime_300K_fs": 7.7, "electronic_thermal_conductivity_by_wiedemann_franz_300K_W_per_m_K": 13, "plasma_energy_eV": 3.3, "plasma_energy_by_axis_eV": {"a": 2.8, "c": 4.2}, "root_mean_square_fermi_speed_1e6_m_per_s": 0.31, "states_of_both_spins_at_fermi_level_per_eV_per_atom": 0.94, "electron_phonon_coupling_lambda": 0.66, "transport_electron_phonon_coupling": 0.62, "phonon_energy_below_which_half_of_the_transport_coupling_lies_meV": 12, "phonon_energy_below_which_half_of_the_resistivity_at_77K_lies_meV": 11}, "structure": {"cell": {"a": 7.453, "c": 4.052}, "sites": [["Y", "3f", 0.4125, 0, 0], ["Mg", "3g", 0.7565, 0, 0.5], ["Pd", "1a", 0, 0, 0], ["Pd", "2d", "1/3", "2/3", 0.5]], "relaxed_in": "r²SCAN", "starting_structure": "a calculated one from the Materials Project"}, "ground_state": {"method": "r²SCAN", "program": "dft", "energy_above_hull_meV_per_atom": 0, "magnetic_order": "none"}, "notes_on_the_results": {"notes": ["The density of states is averaged over much less than 0.1 eV, and a mean over that range differs from it.", "In μΩ cm, the resistivity is 1207 times the transport coupling, λ_tr, over the square of the plasma energy in eV, times 0.98 for how fully 300 K excites the phonons, and times 0.87 for the rest: the current favours the states that scatter least, and the bands change within kT of the Fermi level. The rise with temperature and the value at 77 K are by Ziman's formula, which at 77 K lay 10 to 80% above the full Boltzmann equation in our tests.", "The wire is a square one along c, the best of three directions at right angles, whose walls scatter every electron diffusely. Wires in other directions may differ: in our two tests on cubic metals, they gave up to 7% more in NiAl, and about twice as much in ReO₃.", "The mean free path isn't scaled to the converged plasma energy, and its convergence with the mesh for the Fermi surface wasn't checked. With an eighth of the points on the mesh for the Fermi surface, the resistivity comes out within 1%, and the wire's differs by 1%. The full mesh's density of states is within 3% of the converged one. The phonons' own mesh wasn't refined. At q = (0, 0, 0.5) and q = (0.5, 0, 0.5) in the reciprocal axes of the cell that is given, where a distortion would double the primitive cell, the phonons are merely interpolated, so an instability there could be missed.", "The Fermi level lies on a narrow peak, where the density of states is 26% above its mean over about 0.2 eV either way. The smeared phonons don't feel that peak, and scattering would wash it out, so λ may be too high. Spin fluctuations are left out, and if they are strong here they would add to the resistivity."]}, "run_times": {"this_property": ["r²SCAN single point, 2 runs (9 atoms): 6 s (54 k-points) and 16 s (588 k-points) on 4 vCPUs (AMD EPYC).", "r²SCAN relaxation (9 atoms, 225 k-points, 5 steps): 19 s on 4 vCPUs (AMD EPYC).", "r²SCAN relaxation (9 atoms, 588 k-points, 5 steps): 15 s on 16 vCPUs (AMD EPYC).", "r²SCAN DFPT electron–phonon coupling with its ground state, Boltzmann resistivity and Eliashberg equations (9 atoms, 324 k-points, 12-point q-mesh, 6,144-point fine k- and q-mesh): 17 min on 60 vCPUs (Intel Xeon).", "Together these used 17 vCPU-hours."]}}